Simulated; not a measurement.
{"formula": "Ca2SnO4", "space_group": "Pbam", "property": "electronic permittivity and Born charges", "method": {"name": "HSE06 perturbation theory, with the ions held, on the structure from r²SCAN", "program": "dft", "known_error": "In our tests of HSE06 on 19 crystals without moments, the electronic permittivity was typically 2% from the measured one, and at worst 35% too low."}, "notes": ["The indices and the reflectance, at normal incidence, hold well below the gap and above the vibrations, and the polarisability is by Clausius and Mossotti's relation. A single permittivity is a mean over directions, and the single index and the reflectance follow from the mean electronic permittivity. The principal indices are listed lowest first, and the birefringence is their spread.", "Tensors have x along a and y in the plane of a and b, and a Born tensor is that of the atom at its site's listed position, with a row for each direction of the field. An element's sites are numbered in the structure's order.", "The structure's stability wasn't tested in HSE06.", "The values leave out spin–orbit coupling.", "The remaining notes are on the crystal's structure and ground state.", "The gap in r²SCAN is typically 20 to 30% too narrow, by our tests."], "values": {"electronic_permittivity": 3.49, "refractive_index": 1.87, "principal_refractive_indices": [1.849, 1.851, 1.904], "birefringence": 0.056, "reflectance_below_the_gap": 0.092, "electronic_polarisability_Å3_per_formula_unit": 9.87, "electronic_permittivity_tensor": [[3.43, 0, 0], [0, 3.42, 0], [0, 0, 3.63]], "born_charges_e": [{"site": "Ca", "mean": 2.37, "tensor": [[2.64, 0.14, 0], [0.29, 2.28, 0], [0, 0, 2.18]]}, {"site": "Sn", "mean": 3.83, "tensor": [[3.14, -0.09, 0], [-0.1, 3.67, 0], [0, 0, 4.68]]}, {"site": "O1", "mean": -2.18, "tensor": [[-2.22, -0.21, 0], [-0.22, -1.94, 0], [0, 0, -2.37]]}, {"site": "O2", "mean": -2.11, "tensor": [[-1.99, 0.08, 0], [0.15, -2.18, 0], [0, 0, -2.15]]}]}, "structure": {"cell": {"a": 5.745, "b": 9.714, "c": 3.266}, "sites": [["Ca", "4g", 0.0703, 0.3183, 0], ["Sn", "2b", 0, 0, 0.5], ["O", "4g", 0.2274, 0.0484, 0], ["O", "4h", 0.1356, 0.8072, 0.5]], "relaxed_in": "r²SCAN", "starting_structure": "a measured one from the Crystallography Open Database"}, "ground_state": {"method": "r²SCAN", "program": "dft", "energy_above_hull_meV_per_atom": 0, "magnetic_order": "none"}, "run_times": {"this_property": ["HSE06 single point (14 atoms, 16 k-points): 20 s on 16 vCPUs (AMD EPYC).", "HSE06 DFPT permittivity and Born charges with their ground state, 2 runs (14 atoms): 3.5 min (16 k-points) and 6.3 min (48 k-points) on 16 vCPUs.", "Together these used 2.7 vCPU-hours."]}}